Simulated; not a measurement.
{"formula": "Ti2Mn", "space_group": "I4/mmm", "property": "electric field gradients and quadrupole couplings", "method": {"name": "r²SCAN", "program": "dft", "known_error": "In our tests on 74 crystals, none a known magnet or with a U, 83 quadrupole couplings lay typically 10% from the measured ones, but small ones can be far off, and in four salts with nearly degenerate d orbitals Fe's Mössbauer splittings were mostly 1.6 to 3 times too large."}, "notes": ["The gradients are for atoms at rest. Vzz is the tensor's principal value of largest size. A coupling is the size of eQVzz/h, for the isotope's tabulated quadrupole moment Q (Stone, IAEA, INDC(NDS)-0833, 2021).", "The gradients are those of the magnetic state, whose order, uneven filling of the orbitals or slight distortion can give a site a gradient or an asymmetry that the structure's symmetry forbids. Where it makes a site's atoms differ, the largest is given. An NQR line leaves out the hyperfine field of that order, which would split it."], "caution": "Some of these results are doubtful; see the notes after them.", "values": {"sites": {"Ti": {"Vzz_1e21_V_per_m2": -0.05, "asymmetry": 0.0, "isotope": "49Ti", "quadrupole_coupling_size_MHz": 0.287, "highest_NQR_line_MHz": 0.061}, "Mn": {"Vzz_1e21_V_per_m2": 0.6, "asymmetry": 0.0, "Vzz_axis": "along c", "isotope": "55Mn", "quadrupole_coupling_size_MHz": 4.81, "highest_NQR_line_MHz": 1.44}}}, "structure": {"cell": {"a": 3.016, "c": 9.712}, "sites": [["Ti", "4e", 0, 0, 0.3549], ["Mn", "2a", 0, 0, 0]], "relaxed_in": "r²SCAN", "starting_structure": "a calculated one, made by putting other elements into a structure from the Materials Project or the Crystallography Open Database and relaxing it with the learned potential PET-OMat"}, "ground_state": {"method": "r²SCAN", "program": "dft", "energy_above_hull_meV_per_atom": 25, "magnetic_order": "ferrimagnetic"}, "notes_on_the_results": {"notes": ["By Löwdin's projections, Mn's d orbitals hold 6.05 electrons, and dxy + dx²−y² − (dxz + dyz)/2 − dz² is −0.07, with z along the axis of Vzz. These counts move charge from anions to cations, so they compare only between sites with like neighbours, and to about 0.03 electron. A positive imbalance makes Vzz more positive, but uneven p orbitals, which aren't counted, often outweigh it.", "At Ti, a coarser mesh of k-points may change the gradient by up to a quarter, or by 0.04 × 10²¹ V/m² where it is small.", "The remaining notes are on the crystal's structure and ground state.", "Another structure of this formula, one from OQMD in space group Cmcm, lies 5 meV per atom below the crystal.", "DFT often gives a metal weak moments that the real one lacks, so this one's may not be real.", "Against the structure on which the magnetic orders were first compared, the lowest one's relaxation strains the crystal by up to 1.5%."]}, "run_times": {"this_property": ["r²SCAN single point with electric field gradients, 2 runs (3 atoms, spin-polarised): 25 s (9,000 k-points) and 58 s (24,696 k-points) on 16 vCPUs (AMD EPYC).", "r²SCAN single point (3 atoms, 6,561 k-points, spin-polarised): 87 s on 4 vCPUs (AMD EPYC).", "Together these used 28 vCPU-minutes."]}}